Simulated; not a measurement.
{"formula": "LaPt2CuAl", "space_group": "I-4m2", "property": "plasma frequency and Fermi velocity", "method": {"name": "r²SCAN", "program": "The DFT code and BoltzTraP2 26.3.1", "known_error": "In our tests on 28 metals, its plasma frequencies missed the measured ones by 13% in the median and were mostly too high, most of all in the magnets Fe and FeSn, at 1.7 and 2.6 times the measured."}, "notes": ["BoltzTraP2 interpolated the bands from 187 irreducible k-points. The sums over the Fermi surface are at 300 K, without spin–orbit coupling. The plasma frequency is Drude's, unscreened. All electrons are taken to have one mean free path λ, which isn't calculated. Correlations that make electrons heavier are left out."], "structure": {"cell": {"a": 4.046, "c": 11.649}, "sites": [["La", "2a", 0, 0, 0], ["Pt", "4e", 0, 0, 0.3824], ["Cu", "2c", 0, 0.5, 0.25], ["Al", "2d", 0, 0.5, 0.75]], "relaxed_in": "r²SCAN", "starting_structure": "a calculated one from the Alexandria database"}, "values": {"plasma_frequency_eV": 5.01, "rms_fermi_velocity_1e5_m_per_s": 6.74, "resistivity_times_mean_free_path_1e-16_ohm_m2": 13.6, "lowest_plasma_frequency_eV": 4.24, "highest_plasma_frequency_eV": 5.35, "resistivity_times_mean_free_path_along_best_axis_1e-16_ohm_m2": 11.9, "resistivity_times_mean_free_path_along_worst_axis_1e-16_ohm_m2": 19.0}, "ground_state": {"method": "r²SCAN", "program": "dft", "energy_above_hull_meV_per_atom": 59, "magnetic_order": "none"}, "notes_on_the_results": {"notes": ["The plasma frequency is 5.35 eV in the ab plane and 4.24 along c, with a root mean square of 5.01. On their own k-mesh, these sums have 0.40 states per eV and atom at the Fermi level.", "The resistivity times λ is 11.9 × 10⁻¹⁶ Ω m² in the ab plane and 19.0 along c, with a harmonic mean of 13.6."]}, "run_times": {"this_property": ["r²SCAN single point with band energies, 3 runs (5 atoms, 512 k-points): from 13 s (bands at 87 k-points) to 23 s (bands at 320 k-points) on 4 vCPUs (AMD EPYC), summing to 52 s.", "BoltzTraP2, band interpolation and Boltzmann transport, 2 runs (5 atoms, 5 bands): 14 s (87 irreducible k-points) and 14 s (187 irreducible k-points) on 4 vCPUs (Intel Xeon).", "Together these used 5.3 vCPU-minutes."]}}